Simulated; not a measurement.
{"step": "Ta(NH)Cl* → TaCl* + NH*", "face": "ε-TaN(10-11)", "about": "Part of a network of reactions for the thermal atomic layer deposition of TaN on itself. The slab was cut from the crystal at rev-vdW-DF2's lattice (a = 5.210, c = 2.913 Å), and is 9.2 Å thick, with its lowest 58% of atoms held and N outermost. In rev-vdW-DF2 it had the lowest surface energy of 12 endings with the film's own formula, of 4 low-index faces that aren't polar, each in its smallest cell. In rev-vdW-DF2's tests of this slab with Cl, CO and an adatom, a finer k-mesh than the energies' moved an energy of adsorption by up to 0.02 eV (0.7%), a wider cell (where the site was the same) by 0.006 eV (0.3%), and more held layers by 0.03 eV (1.1%), where the percentages are of those energies' mean size. Vibrations are taken on a rigid slab, so by the reduced mass the stretch of a bond to one of its N, other than H's, can be a quarter or more too low. The film is taken to be this form of the crystal, though it may grow in another, or be amorphous.", "method": "Plane-wave PAW DFT in our DFT code. rev-vdW-DF2 made the structures and vibrations, from starts that learned potentials proposed, and r²SCAN+rVV10, optB88-vdW and RPBE are single points on those structures. optB88-vdW is close kin to rev-vdW-DF2, so their agreement shows little, and RPBE has no dispersion, so it binds large fragments too weakly. A star marks what is adsorbed. Each fragment is alone in its cell on a clean face, where a film that grows is crowded and rough. Energies are electronic, with no zero-point energy unless they say so. The slab is Ta48N48, with its lowest 56 atoms held, in a cell of 1.12 nm² by 25 Å, with a dipole correction. Its k-mesh is 2×2 shifted for structures and 3×3 shifted for energies, which are extrapolated from a Gaussian smearing of 0.2 eV. Each energy had a search for lower electronic states. rev-vdW-DF2's also tested for a magnet, and the other methods have spin only where it found one. Wavenumbers are with the slab held still, so by the reduced mass the stretch of a bond to one of its atoms is too low, by up to about half where that atom is much the lighter. Reactants and products are each at their lowest found, and apart, from runs that aren't among those timed here. Atoms count as bonded within 1.22 times the sum of their covalent radii plus 0.1 Å, and hollows of different stacking aren't told apart.", "search": "The learned potential PET-MAD began 18 scans and 40 guesses with the bonds half made, and refined the lowest, which it also tried at 24 other places. Another learned potential climbed from 32 copies of the lowest tops. DFT tried 3 of the lowest paths, and a lower one may exist. Moves between sites and conformers are taken to be faster than the step. One calculator jumped between all these structures, which is the likely cause of any warning on its trajectory's energy.", "known_errors": ["Against 15 barriers of small molecules on Ru, Rh, Ir and NiAl, derived from measurements (three are those of functionals that match molecular beams, one of them RPBE), the mean absolute error was 0.41 eV (46% of the mean size) in rev-vdW-DF2, 0.50 (55%) in r²SCAN+rVV10, 0.35 (39%) in optB88-vdW and 0.16 (18%) in RPBE. On average rev-vdW-DF2 put the 7 from the gas 0.56 eV (77%) too low, the 5 splittings on the surface 0.29 eV (31%) too low and the 3 recombinations 0.28 eV (22%) too high. In rev-vdW-DF2, 29 differences between them of over 0.2 eV (0.87 on average) were 58% off, and 86% had the right sign. So rev-vdW-DF2 missed our pass mark (0.2 eV and 25%, with differences under 50% off and 85% right in sign). RPBE met it. Trends between faces are barely tested. No measured case had a halogen, a precursor or a large ligand, or was on Mo or a silicide.", "In all 26 whole reactions that were checked against tabulated enthalpies (of metal halides, carbonyls and RuO₄), all four methods put the way from the gaseous precursor to the film too far uphill, by a mean 1.6 to 1.9 eV a molecule (47% to 57% of the mean size). Their spread doesn't show this error, and how it's shared among the steps is unknown.", "A random 162 steps were searched again on PET-MAD alone, about three times as hard and from another seed. In rev-vdW-DF2 its top was over 0.1 eV lower (about 14% of a typical barrier) in 24, and that much higher in 11. Only 10 of the lower ones were converged saddles that lead to the products, and those were at most 0.5 eV lower.", "As a test of the program alone, VASP made r²SCAN+rVV10 single points on the same structures for 1099 steps of smaller fragments without spin. Its barriers differed from our DFT code's by a mean 0.004 eV (0.6% of their mean size), and by at most 0.03."], "outcome": "The top is a saddle that was converged on DFT's forces, with a negative curvature along its mode. DFT relaxations from its two sides gave the structures before and after it. Those could stop at 0.05 eV/Å, so either may be a shelf and no true minimum.", "top_above_the_reactants_eV": {"rev-vdW-DF2": 0.78, "r²SCAN+rVV10": 0.88, "optB88-vdW": 0.79, "RPBE": 0.92, "range": "0.14 eV, 17% of their mean size (0.10 eV without RPBE)"}, "reaction_energy_eV": {"rev-vdW-DF2": 0.28, "r²SCAN+rVV10": 0.35, "optB88-vdW": 0.3, "RPBE": 0.36, "range": "0.08 eV, 25% of their mean size (0.07 eV without RPBE)", "signs": "agree"}, "rates": {"about": "By transition-state theory, at kT/h over the highest in free energy of the top and the two sides, with no tunnelling, diffusion or count of equivalent paths. Where two fragments meet, a constant is per site, and is to be multiplied by both coverages. The adsorbate's atoms vibrate harmonically on a rigid slab, with imaginary modes and those under 50 cm⁻¹ raised to that, which understates the entropy of what is loosely bound.", "°C": [200, 300, 400], "forward": {"rev-vdW-DF2_zero_point_change_to_the_top_eV": -0.02, "rev-vdW-DF2_prefactor_over_the_top_at_300_°C_per_s": "2.8e+12", "log10_rate_constant_per_s": {"rev-vdW-DF2": [4.4, 5.8, 6.8], "r²SCAN+rVV10": [3.3, 4.9, 6.0], "optB88-vdW": [4.2, 5.7, 6.7], "RPBE": [2.8, 4.5, 5.7], "range": [1.6, 1.3, 1.1], "range_without_RPBE": [1.1, 0.9, 0.8]}}, "backward": {"rev-vdW-DF2_zero_point_change_to_the_top_eV": -0.01, "rev-vdW-DF2_prefactor_over_the_top_at_300_°C_per_s": "1.6e+12", "log10_rate_constant_per_s": {"rev-vdW-DF2": [7.0, 7.9, 8.5], "r²SCAN+rVV10": [6.7, 7.6, 8.3], "optB88-vdW": [7.0, 7.9, 8.6], "RPBE": [6.3, 7.3, 8.1], "range": [0.7, 0.6, 0.5], "range_without_RPBE": [0.3, 0.3, 0.3]}}}, "in_rev-vdW-DF2": {"apart": {"Ta(NH)Cl*": "Ta to 1 N and 4 Ta; N to 2 Ta", "TaCl*": "Ta to 2 N and 4 Ta", "NH*": "N to 3 Ta"}, "along_the_path": {"before": {"eV_against_the_top_on_the_structures_mesh": -0.48, "parting_Ta1–N3_Å": 2.16, "bonded": "Ta to 2 N and 4 Ta; N to 2 Ta"}, "top": {"eV_against_the_top_on_the_structures_mesh": 0.0, "parting_Ta1–N3_Å": 3.21, "bonded": "Ta to 2 N and 4 Ta; N to 3 Ta"}, "after": {"eV_against_the_top_on_the_structures_mesh": -0.07, "parting_Ta1–N3_Å": 3.77, "bonded": "Ta to 2 N and 4 Ta; N to 3 Ta"}}, "at_the_top": {"bonds_to_the_slab_Å": {"Ta1–N(s)": [2.0, 2.04], "Ta1–Ta(s)": [2.83, 2.93, 2.97, 3.57], "N3–Ta(s)": [2.03, 2.19, 2.74]}, "own_bonds_Å": {"Ta1–Cl2": 2.31, "N3–H4": 1.03}, "bader_charge_e": -0.34, "bader_charges_e": {"Ta1": 1.33, "Cl2": -0.62, "N3": -1.4, "H4": 0.35}, "work_function_eV": {"clean": 4.28, "with_it": 4.61}, "d_band_centre_of_the_bonded_atoms_when_clean_eV": 0.92, "largest_move_of_a_slab_atom_Å": 0.18, "wavenumbers_cm-1": "32 48 110 120 156 159 366 387 569 664 771 3336", "structure_Å": "Ta1 0.00 0.00 1.00; Cl2 0.28 0.26 3.28; N3 -2.93 1.23 0.48; H4 -2.71 1.07 1.48; Ta(s) -1.87 0.36 -1.23; Ta(s) 0.23 -2.30 -0.86; Ta(s) 0.14 3.03 -0.88; N(s) 0.20 0.97 -0.79; Ta(s) 2.39 0.30 -0.50; N(s) -1.32 -1.25 0.18; Ta(s) -5.17 0.35 -0.82; Ta(s) -3.09 2.99 -0.51"}}, "doubts": ["Some of these results are doubtful; see the notes after them."], "notes_on_the_results": {"doubts": ["On a rigid slab the saddle has no imaginary mode, so its lowest one is left out of the rates."]}, "run_times": ["a search for a fragment's poses with the learned potential PET-MAD (100 atoms): 489 s on 16 vCPUs (AMD EPYC).", "a search for a step's saddles with the learned potential PET-MAD (100 atoms): 678 s on 16 vCPUs (Intel Xeon).", "rev-vdW-DF2 search for a saddle and its ends in our DFT code, with the learned potential PET-MAD choosing the steps, 2 runs (100 atoms): 2,048 to 2,411 s each on 16 vCPUs (Intel Xeon).", "rev-vdW-DF2 relaxation of a slab in our DFT code (96 atoms): 72 s on 16 vCPUs (AMD EPYC).", "rev-vdW-DF2 single point on a slab in our DFT code, with a search for lower electronic states, 3 runs (96 to 100 atoms): 51 to 1,028 s each on 16 vCPUs (AMD EPYC, Intel Xeon).", "r²SCAN+rVV10 single point on a slab in our DFT code, with a search for lower electronic states, 2 runs (96 to 100 atoms): 331 to 514 s each on 16 vCPUs (AMD EPYC, Intel Xeon).", "optB88-vdW single point on a slab in our DFT code, with a search for lower electronic states, 2 runs (96 to 100 atoms): 78 to 85 s each on 16 vCPUs (AMD EPYC).", "RPBE single point on a slab in our DFT code, with a search for lower electronic states, 2 runs (96 to 100 atoms): 67 to 153 s each on 16 vCPUs (AMD EPYC, Intel Xeon).", "searches for saddles and their ends with a learned potential, and not DFT (100 atoms): 10 s on one shared H100.", "rev-vdW-DF2 force constants of an adsorbate by finite differences in our DFT code (100 atoms): 783 s on 16 vCPUs (AMD EPYC)."]}